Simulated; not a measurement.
{"formula": "HgPuV2O8", "space_group": "C2/m", "property": "electric field gradients and quadrupole couplings", "method": {"name": "r²SCAN+U (U = 1 eV on Pu and 1 eV on V)", "program": "dft", "known_error": "These runs use the DFT code's usual PAW data, as the ground state did."}, "notes": ["The gradients are for atoms at rest. Vzz is the tensor's principal value of largest size. A coupling is the size of eQVzz/h, for the isotope's tabulated quadrupole moment Q (Stone, IAEA, INDC(NDS)-0833, 2021). A site's number counts its element's sites in the structure's order.", "Spin–orbit coupling is left out, which can move the gradients at and beside Hg and Pu. In our tests it moved some heavy elements' by next to nothing, and Bi's in Bi₂Se₃ by over half.", "We haven't compared a gradient at Hg with measurement, so the known error doesn't cover it.", "The gradients are those of the magnetic state, whose order, uneven filling of the orbitals or slight distortion can give a site a gradient or an asymmetry that the structure's symmetry forbids. Where it makes a site's atoms differ, the largest is given. An NQR line leaves out the hyperfine field of that order, which would split it.", "The remaining notes are on the crystal's structure and ground state.", "r²SCAN+U can choose the wrong magnetic order, or give one to a crystal that really has none."], "caution": "The crystal's structure or ground state is in some doubt; see the notes after the results.", "values": {"sites": {"Hg": {"Vzz_1e21_V_per_m2": -53.9, "asymmetry": 0.25, "Vzz_axis": "towards a neighbouring O", "isotope": "201Hg", "quadrupole_coupling_size_MHz": 505, "highest_NQR_line_MHz": 255}, "Pu": {"Vzz_1e21_V_per_m2": null}, "V": {"Vzz_1e21_V_per_m2": 1.84, "asymmetry": 0.05, "isotope": "51V", "quadrupole_coupling_size_MHz": 2.31, "highest_NQR_line_MHz": 0.495}, "O1": {"Vzz_1e21_V_per_m2": 8.78, "asymmetry": 0.23, "isotope": "17O", "quadrupole_coupling_size_MHz": 5.44, "highest_NQR_line_MHz": 1.61}, "O2": {"Vzz_1e21_V_per_m2": 2.22, "asymmetry": 0.57, "isotope": "17O", "quadrupole_coupling_size_MHz": 1.37, "highest_NQR_line_MHz": 0.391}, "O3": {"Vzz_1e21_V_per_m2": 2.44, "asymmetry": 0.64, "isotope": "17O", "quadrupole_coupling_size_MHz": 1.51, "highest_NQR_line_MHz": 0.423}}}, "structure": {"cell": {"a": 9.04, "b": 5.863, "c": 7.729, "beta": 97.35}, "sites": [["Hg", "2a", 0, 0, 0], ["Pu", "2c", 0, 0, 0.5], ["V", "4i", 0.3354, 0, 0.2743], ["O", "4i", 0.2204, 0, 0.0814], ["O", "4i", 0.2365, 0, 0.4447], ["O", "8j", 0.0545, 0.258, 0.71]], "relaxed_in": "r²SCAN+U (U = 1 eV on Pu and 1 eV on V)", "starting_structure": "a calculated one from the Alexandria database"}, "ground_state": {"method": "r²SCAN+U", "program": "dft", "energy_above_hull_meV_per_atom": 28, "magnetic_order": "ferromagnetic", "kind_of_order_is_decided_in_this_method": false}, "notes_on_the_results": {"notes": ["In 10²¹ V/m², Vzz comes out as −23.7 (asymmetry 0.46) at Pu. That isn't given as a value, since the f shell may be partly filled, and this calculation can't be relied on for which of its orbitals are filled.", "The remaining notes are on the crystal's structure and ground state.", "The ground state's moments on plutonium are the spins alone, without the orbital moments that spin–orbit coupling brings. The real moments on plutonium, and their order, may be quite different, or they may vanish.", "The magnetic order is undecided, since the lowest states are too close to rank with confidence.", "The gap depends on the order: in r²SCAN+U and on the same k-points, another state, with opposed spins and no net moment, has a gap that is 0.06 eV wider.", "The electrons with a U may settle in several states, and this is the lowest that a search found in this cell."]}, "run_times": {"this_property": ["r²SCAN+U single point with electric field gradients (12 atoms, 196 k-points, spin-polarised): 3.2 min on 4 vCPUs (Intel Xeon)."]}}